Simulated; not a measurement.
{"formula": "CuAlS2", "space_group": "P-4m2", "property": "band gap", "method": {"name": "HSE06, without phonons or spin–orbit coupling, but for the values that name the coupling", "program": "dft", "known_error": "In our tests on 80 compounds of Cu or Ag, HSE06 missed the measured gap by 0.35 eV on average, and was usually too narrow."}, "values": {"band_gap_eV": 2.76, "gap_type": "direct", "valence_top_at": "Γ", "conduction_bottom_at": "Γ", "least_direct_gap_eV": 2.76, "band_gap_with_spin_orbit_eV": 2.73}, "measured": ["Measured on CuAlS2 (chalcopyrite, I-42d): band gap 3.49 eV.", "Measured on CuAlS2 (chalcopyrite, I-42d): band gap 3.5 eV (direct).", "Measured on CuAlS2 (chalcopyrite, I-42d): band gap 3.35 eV."], "structure": {"cell": {"a": 3.709, "c": 5.326}, "sites": [["Cu", "1a", 0, 0, 0], ["Al", "1c", 0.5, 0.5, 0.5], ["S", "2g", 0, 0.5, 0.2529]], "relaxed_in": "r²SCAN", "starting_structure": "a calculated one from the Open Quantum Materials Database"}, "ground_state": {"method": "r²SCAN", "program": "dft", "energy_above_hull_meV_per_atom": 13, "band_gap_eV": 1.96, "magnetic_order": "none"}, "notes_on_the_results": {"notes": ["The gap with spin–orbit coupling is HSE06's, less the 0.03 eV that the coupling takes from the gap in r²SCAN on this structure.", "The remaining notes are on the crystal's structure and ground state.", "The crystal lies 13 meV per atom above another structure of this formula, a measured one (COD 9009930) in space group I-42d."]}, "run_times": {"this_property": ["HSE06 single point with band energies (4 atoms, 108 k-points, bands at 1 k-point): 10 s on 16 vCPUs (AMD EPYC).", "r²SCAN+SOC single point with band energies (4 atoms, 108 k-points, with a search for the band edges over many further k-points): 10 s on 4 vCPUs (AMD EPYC).", "Together these used 3.3 vCPU-minutes.", "Of these, the runs added for a study of the band edges with spin–orbit coupling (methods run: r²SCAN+SOC) used 40 vCPU-seconds.", "A calculation may also rest on runs that weren't added for it."]}}